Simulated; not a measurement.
{"formula": "Na2Bi5AuO11", "space_group": "P4/mbm", "property": "Mössbauer parameters", "of": {"nucleus": "197Au"}, "method": {"name": "r²SCAN", "program": "dft", "known_error": "Those of linear gold(I) were 11 to 38% too small, and those of square-planar gold(III) up to 1.9 mm/s off, most of all where the measured one is near zero."}, "notes": ["Spin–orbit coupling is left out, which can move the gradients at and beside Bi and Au. In our tests it moved some heavy elements' by next to nothing, and Bi's in Bi₂Se₃ by over half.", "The remaining notes are on the crystal's structure and ground state.", "In our tests on compounds of Rh, Ir, Pd, Pt or Au with oxygen or a halogen, the gap in r²SCAN was typically 30 to 50% narrower than HSE06's, which may itself be too wide.", "With spin–orbit coupling a gap in r²SCAN is usually too narrow, so it needn't be nearer the real one than the gap without."], "caution": "The crystal's structure or ground state is in some doubt; see the notes after the results.", "values": {"sites": {"Au": {"isomer_shift_mm_per_s": null, "quadrupole_splitting_mm_per_s": 3.3, "Vzz_1e21_V_per_m2": 31.1, "asymmetry": 0, "Vzz_axis": "along c"}}}, "structure": {"cell": {"a": 12.279, "c": 3.875}, "sites": [["Na", "4g", 0.206, 0.706, 0], ["Bi", "2d", 0, 0.5, 0], ["Bi", "8j", 0.0475, 0.2305, 0.5], ["Au", "2a", 0, 0, 0], ["O", "2c", 0, 0.5, 0.5], ["O", "4h", 0.2907, 0.7907, 0.5], ["O", "8i", 0.0025, 0.6706, 0], ["O", "8i", 0.1093, 0.1222, 0]], "relaxed_in": "r²SCAN", "starting_structure": "a measured one from the Crystallography Open Database"}, "ground_state": {"method": "r²SCAN", "program": "dft", "energy_above_hull_meV_per_atom": 67, "magnetic_order": "none"}, "notes_on_the_results": {"notes": ["The parameters are for atoms at rest. Velocities are for the γ ray of 77.3 keV. The splitting has the sign of eQVzz, for the ground level's tabulated quadrupole moment Q of +547 mb (Stone, IAEA, INDC(NDS)-0833, 2021).", "At Au the isomer shift comes out as +1.99 mm/s.", "By Löwdin's projections in the DFT code, Au's d orbitals hold 9.02 electrons, and dxy + dx²−y² − (dxz + dyz)/2 − dz² is −0.61, with z along the axis of Vzz. These counts move charge from anions to cations, so they compare only between sites with like neighbours, and to about 0.03 electron. A positive imbalance makes Vzz more positive, but uneven p orbitals, which aren't counted, often outweigh it.", "The isomer shift is against a source in Pt, from the density at the nucleus by a straight line that is fitted to the measured shifts of 12 sites. It misses those by nearly a fifth of their range, so the shift isn't given as a value.", "The remaining notes are on the crystal's structure and ground state.", "The ground state's band edges weren't searched for again with spin–orbit coupling, so its gap with that may be too wide."]}, "run_times": {"this_property": ["r²SCAN single point with electric field gradients (38 atoms, 90 k-points): 46 s on 4 vCPUs (Intel Xeon).", "r²SCAN single point (38 atoms, 90 k-points): 23 s on 16 vCPUs (AMD EPYC).", "Together these used 9.2 vCPU-minutes."]}}